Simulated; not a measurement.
{"property": "formation energy and charge levels of a defect in a 2D semiconductor or insulator", "host": "monolayer MoS₂ (2H) under 2% biaxial tension", "formula": "MoS2", "defect": "Re on a site of Mo", "symbol": "Re_Mo", "series": ["Atoms on a site of Mo, in monolayer MoS₂ under 2% biaxial tension, with what is put in changing", "Re_Mo in monolayer MoS₂, with the biaxial strain changing"], "method": "Plane-wave PAW DFT in our DFT code, on a free-standing monolayer that repeats only in its plane, with no symmetry and no vibrations. r²SCAN+rVV10 made 50 rough relaxations in a cell of 48 sites at one k-point, from different sites, remade bonds, random moves and net spins, and from the lowest neutral shapes among 120 relaxations in the learned potential PET-MAD and in another. r²SCAN+rVV10 relaxed the lowest few at each charge in the main cell of 108 sites at Γ, and HSE06, which has no dispersion here, relaxed the lowest few of those, and each charge's shape at the next. r²SCAN+rVV10 also tried HSE06's lowest. rev-vdW-DF2 relaxed only r²SCAN+rVV10's lowest, or failing that HSE06's. Each of these three functionals has its own lattice, which is strained and held. Forces were brought under 0.025 eV/Å. The charges from −2 to +2 were tried. The screened hybrid is a single point on HSE06's structure. It is r²SCAN with a share of exact exchange that follows the sheet's calculated screening, from 6% at short range to 100% at long range. Spin–orbit coupling is only in the values that name it, which are single points with any moment along the normal. Each listed charge's lowest state in the main cell was tested by our DFT code's search for lower electronic states. A charged cell is corrected to a lone defect by our own form of the dielectric-slab correction (after Komsa and others, Phys. Rev. X 4, 031044), with r²SCAN+rVV10's static polarisabilities and the far atoms' potentials.", "lab_check_and_known_error": "This kind missed its lab check for levels, sites and ionisation energies, and passed it for the type of doping. The levels were measured by tunnelling in Mo and W dichalcogenides on substrates, while these sheets are free, and are themselves uncertain by 0.1 to 0.35 eV. With spin–orbit shifts added, HSE06's one-electron levels missed 21 measured depths by 0.30 eV on average (14% of the gap, against a mark of 10%), mostly by being shallower, and ordered 87% of clearly different pairs rightly. Its charge transition levels missed 12 by 0.29 eV (15%), the screened hybrid's by 0.27 (14%), and both ordered only 55% rightly. HSE06 had the measured type of doping in 24 of 26 cases, and the site, shape or spin in 10 of 14, some of them measured on thicker crystals, and two hosts' ionisation energies missed by 3% on average. Before doubtful measurements were set aside those were 25 of 29, 10 of 15 and, for three hosts, 6%. No formation energy was checked against a measurement. In r²SCAN+rVV10, and mostly in Mo and W dichalcogenides, a cell about twice as large moved formation energies and levels by 0.02 eV on average (under 1% of the mean energy or gap), though a shallow carrier's can move by 0.2. In that functional VASP repeated 49 formation energies to 0.02 eV on average (0.7% of their mean size), and 99 levels to under 0.01 eV (0.3% of the gap). In 59 cases from across this kind, a search with three times the starts found an HSE06 state that was over 0.1 eV lower (4% of a typical gap) at 10 of 195 charges, by up to 0.85 eV, though at none in a Mo or W dichalcogenide.", "definitions": "A defect counts as named while its guests stay near their sites and no other atom leaves its own by most of a bond. Other defects of the same atoms, such as swaps, weren't searched in full. Charge transition levels are thermodynamic, between the lowest shapes and spins found at each charge, and include the weakly screened energy of charging a sheet in vacuum. Of the band gaps, only the screened hybrid's and G₀W₀'s have that energy too, so a level just beyond another method's edge (a negative depth) can be inside a free sheet's gap. The screened hybrid's depths can be a few tenths of an eV too large, as its gap is mostly wider than G₀W₀'s and lacks spin–orbit coupling. A substrate or a dielectric would narrow the gap, and make donors and acceptors shallower. A carrier spreads over the cell if its mean weight on the outer half of the atoms is over 60% of that on all. A charge that is only such a carrier isn't counted, and a method that doesn't hold a charge has no value for its levels. A defect that is positive at mid-gap acts as a donor, and one that is negative as an acceptor, while a neutral one may still be a deep trap. There two charges are given where a level lies within 0.1 eV, and a neutral defect's spread carrier counts as given up. The screening length is 2π times the in-plane polarisability. One-electron levels are Kohn–Sham eigenvalues above that method's valence band, aligned by the far atoms with no charge correction. They're among the ten bands on either side of the last filled one, less those that spread over the cell. Without spin or spin–orbit coupling each holds two electrons. HSE06's solid reservoirs have r²SCAN+rVV10's cells, which are scaled to its own minimum unless they hold layers, chains or molecules. In a limit that is rich in one of the host's elements, the monolayer sets the other's, and no further compound is considered. A method in which the monolayer is unstable against its elements has no such limits. Heights count from the bent sheet, and nearest atoms are in Å from the defect's middle, with z along the normal. Moments are Hirshfeld's. A small v is a vacancy.", "notes": ["HSE06 suits metals poorly, so its formation energies that rest on metallic Re are less sure, though the levels don't rest on that. In HSE06, r²SCAN+rVV10 and rev-vdW-DF2 that metal has a cohesion of about 6.8, 8.0 and 8.1 eV an atom.", "At the charge +2, r²SCAN+rVV10 didn't hold a further hole at the defect.", "At the charge -1, HSE06 didn't hold a further electron at the defect.", "At the charge -2, r²SCAN+rVV10 didn't hold a further electron at the defect."], "host_values": {"lattice_constants_Å": {"HSE06": [3.213], "r²SCAN+rVV10": [3.236], "rev-vdW-DF2": [3.233]}, "bonds_in_HSE06_Å": {"Mo–S": [2.4]}, "band_gap_eV": {"HSE06": 1.75, "screened hybrid": 2.24, "r²SCAN+rVV10": 1.29, "rev-vdW-DF2": 1.31, "r²SCAN+rVV10 with spin–orbit coupling": 1.29}, "valence_band_from_the_vacuum_eV": {"HSE06": -6.28, "screened hybrid": -6.51, "r²SCAN+rVV10": -6.02, "rev-vdW-DF2": -6.06, "r²SCAN+rVV10 with spin–orbit coupling": -6.01}, "static_screening_length_in_r²SCAN+rVV10_Å": 43.9, "formation_energy_eV_per_formula_unit": {"HSE06": -2.88, "r²SCAN+rVV10": -2.74, "rev-vdW-DF2": -2.64}}, "formation_energy_when_neutral_eV": {"caution": "Some of these results are doubtful; see the notes after them.", "from hcp Re and bcc Mo": {"HSE06": 1.76, "r²SCAN+rVV10": 1.79, "rev-vdW-DF2": 1.76}, "on the two limits": "They are lower bounds, since a guest's own compounds with the host's elements may form first, which can raise them by several eV.", "Mo-rich, with Re from hcp Re": {"HSE06": 1.76, "r²SCAN+rVV10": 1.79, "rev-vdW-DF2": 1.76}, "S-rich, with Re from hcp Re": {"HSE06": -1.12, "r²SCAN+rVV10": -0.95, "rev-vdW-DF2": -0.88}, "notes_on_the_results": {"caution": ["The defect overlaps its images, so this value depends on the cell's size. In r²SCAN+rVV10 it moves by +0.16 eV from Γ to the zone's boundary."]}}, "charge_with_the_Fermi_level_at_mid_gap": {"HSE06": "+1", "screened hybrid": "+1", "r²SCAN+rVV10": "+1", "rev-vdW-DF2": "+1"}, "charges_stable_within_the_gap": {"HSE06": [1, 0], "screened hybrid": [1, 0]}, "charge_transition_levels": [{"transition": "(+1/0)", "caution": "Some of these results are doubtful; see the notes after them.", "from_the_vacuum_eV": {"HSE06": -5.11, "screened hybrid": -5.1, "r²SCAN+rVV10": -5.22, "rev-vdW-DF2": -5.22, "r²SCAN+rVV10 with spin–orbit coupling": -5.22}, "above_the_valence_band_eV": {"HSE06": 1.17, "screened hybrid": 1.41, "r²SCAN+rVV10": 0.79, "rev-vdW-DF2": 0.83, "r²SCAN+rVV10 with spin–orbit coupling": 0.79}, "below_the_conduction_band_eV": {"HSE06": 0.58, "screened hybrid": 0.83, "r²SCAN+rVV10": 0.5, "rev-vdW-DF2": 0.48, "r²SCAN+rVV10 with spin–orbit coupling": 0.5}, "notes_on_the_results": {"caution": ["The defect overlaps its images, so this value depends on the cell's size. In r²SCAN+rVV10 it moves by +0.16 eV from Γ to the zone's boundary."]}}], "agreement_of_the_methods": "HSE06, r²SCAN+rVV10 and rev-vdW-DF2 agree on the sign of the formation energy from the elements, and span 0.03 eV, or 2% of the largest. HSE06, screened hybrid, r²SCAN+rVV10 and rev-vdW-DF2 agree on its charge at mid-gap. From the vacuum, the 4 functionals' (+1/0) levels span 0.12 eV, or 7% of HSE06's gap.", "states": [{"charge": 1, "method": "HSE06", "net_spin_μB": 0, "structure": "One Re lies on a site of Mo, with 6 S at 2.38 Å and 6 Mo at 3.21 Å.", "Bader_charges_e": ["Re +1.06"], "one_electron_levels_in_the_gap_eV": {"HSE06": ["1.61: empty, 73% on Mo, 18% on S, 9% on Re"], "r²SCAN+rVV10 with spin–orbit coupling": ["1.13 (×2): empty"]}, "charge_correction_eV": 0.73, "nearest_atoms": ["Re 0.00 0.00 0.00", "S 0.00 1.83 1.52", "S 0.00 1.83 -1.52", "S 1.59 -0.92 1.52", "S 1.59 -0.92 -1.52", "S -1.59 -0.92 1.52", "S -1.59 -0.92 -1.52", "Mo -1.61 2.77 0.00", "Mo 1.61 2.77 0.00", "Mo -3.21 0.00 0.00", "Mo -1.60 -2.78 0.00", "Mo 1.60 -2.78 0.00", "Mo 3.21 0.00 0.00"]}, {"charge": 0, "method": "HSE06", "net_spin_μB": 1, "structure": "One Re lies on a site of Mo, with 6 S at 2.38 Å and 6 Mo at 3.22 Å.", "largest_moments_μB": ["Re 0.23", "Mo 0.09", "Mo 0.09", "Mo 0.09", "Mo 0.07", "Mo 0.07", "Mo 0.07"], "Bader_charges_e": ["Re +1.08"], "one_electron_levels_in_the_gap_eV": {"HSE06": ["1.35: up, filled, 69% on Mo, 18% on S, 13% on Re"], "r²SCAN+rVV10 with spin–orbit coupling": ["1.08: filled"]}, "nearest_atoms": ["Re 0.00 0.00 0.00", "S 0.00 1.84 1.51", "S 0.00 1.84 -1.51", "S 1.59 -0.92 1.51", "S 1.59 -0.92 -1.51", "S -1.59 -0.92 1.51", "S -1.59 -0.92 -1.51", "Mo -1.62 2.79 0.00", "Mo 3.22 0.01 0.00", "Mo 1.60 -2.80 0.00", "Mo 1.62 2.79 0.00", "Mo -3.22 0.01 0.00", "Mo -1.60 -2.80 0.00"]}], "run_times": ["r²SCAN+rVV10 single point in our DFT code (48 atoms): 21 s on 4 vCPUs (Intel Xeon).", "r²SCAN+rVV10 rough relaxations of the search, up to eight in turn, in our DFT code, 14 runs (48 atoms): 52 to 1,703 s each on 4 vCPUs (AMD EPYC, Intel Xeon).", "relaxations with a learned potential, and not DFT (48 atoms): 7 s on one shared H100.", "relaxations with the learned potential PET-MAD, and not DFT (48 atoms): 176 s on 16 vCPUs (AMD EPYC).", "r²SCAN+rVV10 single point in our DFT code, 4 runs (108 atoms): 36 to 196 s each on 16 vCPUs (Intel Xeon).", "r²SCAN+rVV10 relaxation in our DFT code, 7 runs (108 atoms): 39 to 558 s each on 16 vCPUs (AMD EPYC, AMD EPYC 9755, Intel Xeon).", "HSE06 single point in our DFT code (108 atoms): 9 s on one H200.", "HSE06 relaxation in our DFT code, 3 runs (108 atoms): 11 to 26 s each on one H100.", "HSE06 search for a lower electronic state in our DFT code, 2 runs (108 atoms): 31 to 37 s each on one H100.", "r²SCAN+rVV10 search for a lower electronic state in our DFT code, 2 runs (108 atoms): 118 to 252 s each on 16 vCPUs (AMD EPYC).", "screened hybrid single point in our DFT code (108 atoms): 485 s on 16 vCPUs (AMD EPYC).", "screened hybrid single point with a search for a lower electronic state in our DFT code, 2 runs (108 atoms): 31 to 73 s each on one H100.", "rev-vdW-DF2 single point in our DFT code (108 atoms): 69 s on 16 vCPUs (Intel Xeon).", "rev-vdW-DF2 relaxation with a search for a lower electronic state in our DFT code, 2 runs (108 atoms): 120 to 276 s each on 16 vCPUs (Intel Xeon).", "r²SCAN+rVV10 spin–orbit single point in our DFT code (108 atoms): 188 s on 32 vCPUs (Intel Xeon).", "r²SCAN+rVV10 spin–orbit single point with a search for a lower electronic state in our DFT code, 2 runs (108 atoms): 17 to 31 s each on one H100."]}